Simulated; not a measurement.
{"formula": "CrNi2Pt9", "space_group": "P4/mmm", "property": "relaxed structure and formation energy", "method": {"name": "r²SCAN", "program": "our DFT code", "known_error": "On magnetic metals in our tests, it missed measured formation enthalpies by 0.08 eV per atom and volumes by 2% on average. Its competing phases and elements may have used any of our builds. Put on one zero, their energies agreed within 0.13 meV per atom in nine of ten, but about one magnetic run in fifty ended in another state."}, "notes": ["A learned potential took the relaxation's first steps, and DFT finished it. No distortion of lower symmetry was looked for, except any that an order of spins or orbitals brings, so the crystal may be unstable against one.", "The values with spin–orbit coupling rest on a further run, with no atom moved and the spins started along c. All the others leave it out. In our tests on six compounds, our DFT code and VASP differed by 0.01 eV per atom on average in the coupling's effect on the formation energy.", "The hull is built from a list of measured and predicted phases of these elements, in the same method. Most of those were relaxed by a learned potential and then loosely by DFT, which in a few left the potential's cell as it was.", "In our tests the cohesive energies of 22 transition metals missed by 0.4 eV per atom on average, and a compound carries its elements' errors in proportion.", "The states at the Fermi level are averaged over about 0.1 eV.", "A label such as Pt1 counts that element's sites, in the structure's order.", "The formation energy is relative to antiferromagnetic bcc Cr, ferromagnetic fcc Ni and fcc Pt.", "Our list of phases has no other structure of this formula, so none was compared.", "r²SCAN puts the magnetic metals Cr, Fe and Co too low in energy beside many of their compounds, so one that has been made can seem unstable, most of all where that element is among its competing phases. In our tests, the formation energies of CoSb, Co₂P, Zr₂Co, HfCo₂, FeGe, FeSi and Cr₃Si lay about 0.1 to 0.2 eV per atom above measured ones, but those of Pt's alloys with Cr or Fe (CrPt₃, FePt, FePt₃ and Fe₃Pt) lay about as far below.", "r²SCAN can give a metal moments that are too large, or that the real one lacks, and can choose the wrong order."], "values": {"formation_energy_eV_per_atom": -0.171, "energy_above_hull_meV_per_atom": 11, "cohesive_energy_eV_per_atom": 5.5, "band_gap_eV": 0.0, "states_at_fermi_level_per_eV_per_atom": 1.27, "unenhanced_sommerfeld_coefficient_mJ_per_K2_per_mol_of_atoms": 3.0, "density_g_per_cm3": 18.43, "volume_Å3_per_atom": 14.46, "magnetic_order": "antiferromagnetic", "kind_of_order_is_decided_in_this_method": true, "net_moment_μB_per_formula_unit": 0.0, "formation_energy_with_spin_orbit_eV_per_atom": -0.16, "band_gap_with_spin_orbit_eV": 0.0, "states_at_fermi_level_with_spin_orbit_per_eV_per_atom": 1.27, "dimensions_of_bonding": 3, "is_polar": false, "nearest_neighbours_Å": {"Ni–Pt": 2.72, "Pt–Pt": 2.72, "Cr–Pt": 2.74}, "neighbours": {"Cr": "12 Pt (4 at 2.74 and 8 at 2.75 Å) [cuboctahedron]", "Ni": "12 Pt (4 at 2.72, 4 at 2.73 and 4 at 2.74 Å) [cuboctahedron]", "Pt1": "4 Cr at 2.74 Å and 8 Pt at 2.75 Å [cuboctahedron]", "Pt2": "4 Ni at 2.72 Å and 8 Pt (4 at 2.72 and 4 at 2.74 Å) [cuboctahedron]", "Pt3": "8 Pt (4 at 2.72 and 4 at 2.73 Å) and 4 Ni at 2.74 Å [cuboctahedron]", "Pt4": "8 Pt (2 at 2.73, 4 at 2.74 and 2 at 2.75 Å), 2 Ni at 2.73 Å and 2 Cr at 2.75 Å [cuboctahedron]"}, "shortest_distances_of_other_pairs_Å": {"Ni–Ni": 3.81, "Cr–Cr": 3.87, "Cr–Ni": 3.89}, "lowest_mixture_of_other_formulas": [{"formula": "CrPt5", "space_group": "Cmmm", "share_of_atoms": 0.5, "formation_energy_eV_per_atom": -0.239, "structure_is_from": "Alexandria"}, {"formula": "NiPt2", "space_group": "I4/mmm", "share_of_atoms": 0.5, "formation_energy_eV_per_atom": -0.125, "structure_is_from": "Alexandria"}], "energy_above_that_mixture_meV_per_atom": 11}, "structure": {"cell": {"a": 3.87, "c": 11.584}, "sites": [["Cr", "1a", 0, 0, 0], ["Ni", "2g", 0, 0, 0.3356], ["Pt", "1c", 0.5, 0.5, 0], ["Pt", "2e", 0, 0.5, 0.5], ["Pt", "2h", 0.5, 0.5, 0.3347], ["Pt", "4i", 0, 0.5, 0.169]], "relaxed_in": "r²SCAN", "before_relaxation": {"source": "a calculated one from the Alexandria database", "space_group": "P4/mmm", "cell": {"a": 3.895, "c": 11.691}, "sites": [["Cr", "1a", 0, 0, 0], ["Ni", "2g", 0, 0, 0.3371], ["Pt", "1c", 0.5, 0.5, 0], ["Pt", "2e", 0, 0.5, 0.5], ["Pt", "2h", 0.5, 0.5, 0.3337], ["Pt", "4i", 0, 0.5, 0.1669]]}}, "run_times": {"relaxation_and_ground_state": ["The learned potential PET-OMat, first guess at the structure, which DFT may not use (12 atoms): 8 s on 4 vCPUs (Intel Xeon).", "Our DFT code, r²SCAN single point, 3 runs (12 atoms): from 9 s (50 k-points, spin-polarised) to 26 s (256 k-points, spin-polarised, light settings) on 4 vCPUs (AMD EPYC), summing to 51 s.", "Our DFT code, r²SCAN single point, 9 runs (24 atoms, spin-polarised): from 15 s (128 k-points, light settings) to 36 s (243 k-points) on 16 vCPUs (AMD EPYC), summing to 3.8 min.", "Our DFT code, r²SCAN relaxation, 2 runs (12 atoms, spin-polarised): 95 s (256 k-points, 6 steps) and 1.8 min (486 k-points, 4 steps) on 16 vCPUs (AMD EPYC).", "Our DFT code, r²SCAN single point, 2 runs (12 atoms, 256 k-points, spin-polarised, light settings): 65 s to 2.0 min each on 4 vCPUs (AMD EPYC).", "Our DFT code, r²SCAN single point, 3 runs (spin-polarised): from 34 s (24 atoms, 128 k-points, light settings) to 39 s (12 atoms, 486 k-points) on 16 vCPUs, summing to 1.9 min.", "Our DFT code, r²SCAN relaxation (24 atoms, 147 k-points, spin-polarised, 5 steps): 33 s on 16 vCPUs (AMD EPYC).", "Our DFT code, r²SCAN single point with band energies (24 atoms, 243 k-points, bands at 65 k-points, spin-polarised): 65 s on 16 vCPUs (AMD EPYC).", "Our DFT code, r²SCAN single point with density of states (24 atoms, 64 k-points, 512-point k-mesh for the density of states, spin-polarised): 33 s on 16 vCPUs (AMD EPYC).", "Our DFT code, r²SCAN+SOC single point with density of states (24 atoms, 64 k-points, 512-point k-mesh for the density of states): 3.6 min on 16 vCPUs (AMD EPYC).", "Together these used 4.2 vCPU-hours."]}}